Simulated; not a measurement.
{"formula": "NaAlP", "space_group": "C2/m", "property": "refractive index and optical absorption", "method": {"name": "r²SCAN by independent particles, moved to HSE06's gap, without excitons, local fields, phonons or spin–orbit coupling", "program": "dft", "known_error": "In our tests on 54 crystals with direct gaps over 1.2 eV, it missed the refractive index measured below the gap by 3% on average, while Abbe numbers were about a quarter too high, and absorption near the edge was often only half the measured."}, "notes": ["Coordinates of k are in the reciprocal axes of the conventional cell."], "caution": "Some of these results are doubtful; see the notes after them.", "structure": {"cell": {"a": 9.658, "b": 3.863, "c": 7.054, "beta": 100.74}, "sites": [["Na", "4i", 0.1238, 0, 0.345], ["Al", "4i", 0.3746, 0, 0.0499], ["P", "4i", 0.1792, 0, 0.7698]], "relaxed_in": "r²SCAN", "starting_structure": "a calculated one from the Alexandria database"}, "values": {"refractive_index_at_long_wavelengths": 2.72, "electronic_permittivity": 7.4, "refractive_index_at_589_nm": 3.15, "refractive_index_at_589_nm_by_polarisation": {"perpendicular to the ab plane": 2.91, "along b": 3.14, "along a": 3.37}, "birefringence_at_long_wavelengths": 0.174, "birefringence_at_589_nm": 0.46, "abbe_number": null, "onset_of_direct_absorption_at_1_per_μm_eV": 2.15, "onset_above_band_gap_eV": 1.18, "onset_of_direct_absorption_at_10_per_μm_eV": 2.62, "direct_absorption_at_589_nm_per_μm": 0.83, "efficiency_of_an_ideal_solar_cell_0.5_μm_thick_by_direct_absorption_percent": 7.3}, "ground_state": {"method": "r²SCAN", "program": "dft", "energy_above_hull_meV_per_atom": 12, "magnetic_order": "none"}, "notes_on_the_results": {"notes": ["Every transition is moved up by 0.24 eV, which makes the least direct gap 1.90 eV, as in HSE06. The band gap in HSE06 is 0.97 eV, and without phonons nothing is absorbed between the two.", "The transition across r²SCAN's least direct gap, at the zone-boundary point k = (1, 0, 0), is forbidden or nearly so: its Kane energy 2|p|²/m is under 0.01 eV. The first transition at that point whose mean Kane energy is 1 eV or more lies 1.29 eV higher.", "Some polarisation reaches 1 per μm at 2.07 eV, and at 2.56 eV all of them do, a spread of 0.49 eV. The first polarisation lies at 21° from a and the last nearly perpendicular to the ab plane, 75° apart.", "Up to 9 eV, the mean ε₂, smoothed by 0.1 eV, has peaks of 6.2 at 3.0 eV and 17 at 4.7 eV.", "Light of 589 nm lies above the direct gap, so the index there is the real part of a complex one, which we haven't tested and which can change fast with the wavelength. The mean index rises by 0.5058 from 656 to 486 nm, for an Abbe number of 4.3, which doesn't count, since the crystal absorbs at or near those wavelengths.", "Sunlight (AM1.5G) offers 50.1 mA/cm² above the band gap of 0.97 eV, of which a film 500 nm thick on a mirror, with no reflection at its front, absorbs 12.4 by direct transitions. With only the radiative loss of a perfect absorber with that gap, a film's efficiency would be 7.3%. With so indirect a gap a real film also absorbs with a phonon's help, as silicon does, and could be far more efficient.", "The onsets share the error of HSE06's gap. In our tests on 27 semiconductors to which it gave under 1 eV, HSE06 missed the measured gap by 0.2 eV on average.", "The remaining notes are on the crystal's structure and ground state.", "At its size, the gap in r²SCAN is typically 20 to 40% too narrow, by our tests, and can be under half the real one."]}, "run_times": {"this_property": ["HSE06 single point with band energies (6 atoms, 147 k-points, bands at 9 k-points): 12 s on 16 vCPUs (AMD EPYC).", "r²SCAN single point with independent-particle optics (6 atoms, 240 k-points, 43 bands, k·p interpolation between the k-points): 28 s on 4 vCPUs (Intel Xeon).", "r²SCAN single point with independent-particle optics (6 atoms, 240 k-points, 1 k-point for the optics, 11 empty bands): 10 s on 4 vCPUs (Intel Xeon).", "Together these used 5.7 vCPU-minutes."]}}